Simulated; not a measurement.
{"material": "amorphous HfSiO₄", "defect": "Mo in place of Si", "method": "These results are calculated by density functional theory, in the hybrid HSE06 unless a key names another functional. The film is modelled by 6 periodic cells, with no surface, which were chosen from 8 for a low energy, a wide gap and few dangling bonds. First the learned potential PET-MAD-S 1.6 quenched them from the melt at about 70 K/ps, with springs to keep hot anions from pairing. r²SCAN then aged each by keeping whichever of over 100 local disturbances lowered it, and r²SCAN+rVV10 relaxed it to zero stress. Plain r²SCAN then relaxed its atoms once more. Each site is a random Si atom of a cell. The film only relaxes about the defect, and isn't melted or annealed with it, so an impurity that was there during growth may be bonded otherwise. Our plane-wave PAW DFT code relaxed each charge at fixed volume and spin, first in r²SCAN (500 eV) from distorted starts and from the neighbouring charges' structures, and then in HSE06 (450 eV) from the best of those, at Γ. Spin–orbit coupling and zero-point motion are left out. Charged cells have Kumagai and Oba's correction, and vertical levels that of Gake et al., both in our own code, with the film's dielectric constants from perturbation theory in r²SCAN, at Γ in one to three of its cells.", "known_error": "In our tests, mostly on vacancies, H and main-group guests in oxides and nitrides, a site's thermodynamic level in HSE06 moved by 0.05 eV in VASP at the same structures (root mean square), by 0.2 in a cell four times as large, and by 0.2 with 60% more starts, which moved a mean of six sites by 0.1. Most hardly moved, and a few by 1 eV or more. Those starts moved HSE06's vertical levels by 0.4 eV, and formation energies in both HSE06 and r²SCAN by 0.2, apart from two sites in Si₃N₄. Where we compared them, HSE06's gaps of such cells lay from about 1.5 eV under measured ones (SiO₂ and AlN) to about 1 over (Nb₂O₅), so whether a level near an edge is in a real film's gap isn't settled.", "check_against_measurements": "In HSE06, eleven vertical levels in amorphous oxides were 0.9 eV from measured absorption, photoemission and detrapping energies (root mean square), which misses our bar of 0.6, though an absorption also has the attraction that these leave out. The error in a change was 1.2 eV, against 2.1 for predicting none. HSE06's thermodynamic levels in two silicate glasses failed against redox potentials in melts: under 80% of pairs were in order, and changes were worse than predicting none. A melt compensates each charge and these cells don't, and the errors follow the defect's charge, by about 1 eV for each unit.", "definitions": "A level is the Fermi level at which two relaxed charges are equal in energy, whatever barrier lies between them. A vertical level keeps the atoms of its first charge, and has no attraction between electron and hole. Each method's edges are its own highest filled and lowest empty levels of the same cell with nothing added. They can be tail states, and they and the film's own traps can lie on the miscoordinated atoms that a fast quench leaves. U is the level at which a charge gains an electron less that at which it loses one. It is given only at sites where every carrier is on or beside the defect, and the spin on the Mo changes in both steps with no bond between anions made or broken, so its mean needn't be the difference of the mean levels. A carrier counts as spread if under about half of it lies in a sphere of 15 atoms' volume. So small a cell can't hold a shallow, hydrogen-like state. A state with no unpaired electron is spin-restricted. Each method has its own state of each charge, which is the lowest that it found, except that one with a spread carrier has to be 0.7 eV lower to count, and one with a carrier trapped elsewhere 0.5 eV. Charges that weren't tried can be lower, as the film itself can trap further carriers. A bond is any contact within 0.45 Å of the covalent radii's sum that no third atom bridges at over 80°. Formation energies have the Fermi level at the method's own valence edge, and exchange atoms with bcc Mo and Si. They leave out what the glass itself gained, where undoing the defect shows a gain. If the Mo held all the change, its formal valence would be the charge plus 4. An atom's spin or share is that in its Voronoi cell.", "charges_tried": ["+2", "+1", "0", "−1"], "site": "2 of 6", "place_angstrom": [9.19, 3.06, 0.0], "bonds_of_the_Si_that_was_there_in_r2scan": "O at 1.60, O at 1.62, O at 1.63, O at 1.64 Å", "the_host_cells_atoms_by_number_of_bonds_in_r2scan": {"Hf": {"5": 3, "6": 8, "7": 5, "8": 2}, "O": {"2": 35, "3": 32, "4": 5}, "Si": {"4": 18}}, "structure_before_relaxing_made_from_the_r2scan_host": {"lattice_angstrom": [[11.216, -0.168, -0.146], [-0.168, 11.274, -0.493], [-0.139, -0.49, 11.715]], "positions_angstrom": {"Hf1": [1.93, 1.25, 8.39], "Hf2": [2.91, 9.06, 1.54], "Hf3": [10.09, 8.39, 4.92], "Hf4": [0.16, 4.84, 1.02], "Hf5": [9.53, 5.81, 10.0], "Hf6": [2.87, 10.13, 9.76], "Hf7": [6.29, 4.38, 2.33], "Hf8": [3.73, 6.86, 9.02], "Hf9": [10.75, 9.46, 1.72], "Hf10": [5.75, 0.67, 1.84], "Hf11": [1.45, 8.65, 7.02], "Hf12": [9.83, 2.53, 3.53], "Hf13": [9.43, 9.12, 8.58], "Hf14": [6.83, 5.53, 8.17], "Hf15": [1.08, 7.36, 10.75], "Hf16": [6.08, 7.21, 0.32], "Hf17": [0.97, 0.13, 5.03], "Hf18": [6.47, 8.53, 9.3], "O19": [9.74, 5.62, 2.14], "O20": [7.27, 0.01, 6.18], "O21": [1.06, 9.47, 5.3], "O22": [1.35, 10.7, 2.19], "O23": [5.61, 6.73, 10.04], "O24": [9.31, 8.12, 2.23], "O25": [11.22, 6.27, -0.28], "O26": [7.49, 9.39, 7.6], "O27": [4.58, 8.04, 1.12], "O28": [2.6, 1.83, 1.89], "O29": [9.45, 2.21, 8.17], "O30": [4.78, 4.81, 3.42], "O31": [7.71, 4.03, 3.76], "O32": [6.89, 4.81, 6.34], "O33": [3.09, 2.79, 7.92], "O34": [0.94, 1.02, 6.74], "O35": [7.64, 3.45, 0.33], "O36": [2.51, 5.75, 4.5], "O37": [10.19, -0.3, 8.95], "O38": [7.93, 9.89, 9.94], "O39": [8.47, 1.25, 4.09], "O40": [7.17, 4.47, 9.86], "O41": [9.7, 3.88, 11.03], "O42": [3.83, 0.64, 9.33], "O43": [7.16, 6.43, 2.04], "O44": [5.62, 9.14, 5.75], "O45": [0.48, 1.97, 9.48], "O46": [6.55, 2.37, 5.43], "O47": [9.89, 2.95, 1.48], "O48": [4.76, 4.96, 8.35], "O49": [11.25, 4.01, 7.08], "O50": [0.69, 6.78, 6.68], "O51": [2.0, 0.77, -0.49], "O52": [8.05, 7.11, 8.97], "O53": [5.71, 2.35, 10.27], "O54": [11.26, 1.35, 3.76], "O55": [1.95, -0.84, 8.53], "O56": [7.51, 0.28, 1.08], "O57": [3.42, 7.96, 6.87], "O58": [9.55, 10.2, 0.39], "O59": [0.28, 7.05, 3.86], "O60": [8.51, 6.8, -0.02], "O61": [8.97, 4.82, 8.13], "O62": [2.76, 0.8, 4.42], "O63": [4.92, 6.66, 5.15], "O64": [4.0, 4.26, 5.93], "O65": [10.4, 7.92, 9.88], "O66": [4.52, 8.95, 9.31], "O67": [2.79, 6.28, 10.58], "O68": [2.41, 8.95, 11.32], "O69": [0.91, 8.43, 1.08], "O70": [9.02, 3.35, 5.86], "O71": [3.8, 10.9, 1.83], "O72": [0.2, 5.91, 9.16], "O73": [5.77, 7.29, 7.58], "O74": [6.1, 0.27, 3.76], "O75": [1.98, 8.13, 9.0], "O76": [10.45, 9.96, 3.64], "O77": [1.57, 5.7, 2.08], "O78": [9.32, 1.36, 10.7], "O79": [4.89, 0.57, -0.14], "O80": [2.42, 5.34, 7.86], "O81": [9.3, 6.49, 4.73], "O82": [10.82, 4.25, 3.93], "O83": [3.54, 2.85, -0.38], "O84": [6.97, 9.04, -0.13], "O85": [8.25, 8.99, 5.14], "O86": [5.72, 2.57, 1.97], "O87": [-0.79, 8.85, 7.06], "O88": [5.74, 5.06, 0.31], "O89": [2.63, 7.98, 3.17], "O90": [1.11, 3.29, 0.37], "Si91": [7.08, 0.92, 4.85], "Si92": [2.23, 2.15, 0.32], "Si93": [10.29, 5.73, 3.76], "Si94": [7.47, 3.69, 5.36], "Si95": [4.91, 7.8, 6.26], "Si96": [8.21, -0.95, 0.35], "Si97": [8.7, 6.79, 1.59], "Si98": [3.6, 4.21, 7.48], "Si99": [6.42, 3.61, 10.97], "Si100": [4.05, 5.35, 4.75], "Si101": [7.13, 9.71, 6.02], "Si102": [10.17, 1.27, 9.29], "Si103": [1.81, 6.64, 3.36], "Si104": [4.61, 1.87, -1.09], "Si105": [2.7, 0.56, 2.85], "Si106": [0.77, 5.55, 7.69], "Si107": [9.69, 3.58, 7.34], "Mo108": [9.19, 3.06, 0.0]}}, "gap_in_hse06_ev": 6.01, "gap_in_r2scan_ev": 4.84, "levels": [{"charges": "+2/+1", "above_valence_edge_in_hse06_ev": 1.73, "below_conduction_edge_in_hse06_ev": 4.28, "above_valence_edge_in_r2scan_ev": 1.13}, {"charges": "+1/0", "above_valence_edge_in_hse06_ev": 3.08, "below_conduction_edge_in_hse06_ev": 2.93, "above_valence_edge_in_r2scan_ev": 2.43}, {"charges": "0/−1", "above_valence_edge_in_hse06_ev": 3.97, "below_conduction_edge_in_hse06_ev": 2.04, "above_valence_edge_in_r2scan_ev": 3.14}], "vertical_levels": [{"from_charge": "+2", "to_charge": "+1", "above_valence_edge_in_hse06_ev": 3.06, "below_conduction_edge_in_hse06_ev": 2.95}, {"from_charge": "+1", "to_charge": "+2", "above_valence_edge_in_hse06_ev": 0.54, "below_conduction_edge_in_hse06_ev": 5.47}, {"from_charge": "+1", "to_charge": "0", "above_valence_edge_in_hse06_ev": 4.27, "below_conduction_edge_in_hse06_ev": 1.74}, {"from_charge": "0", "to_charge": "+1", "above_valence_edge_in_hse06_ev": 1.86, "below_conduction_edge_in_hse06_ev": 4.15}, {"from_charge": "0", "to_charge": "−1", "above_valence_edge_in_hse06_ev": 5.84, "below_conduction_edge_in_hse06_ev": 0.17}, {"from_charge": "−1", "to_charge": "0", "above_valence_edge_in_hse06_ev": 2.23, "below_conduction_edge_in_hse06_ev": 3.78}], "u_by_charge_in_hse06_ev": {"+1": 1.34, "0": 0.89}, "states_in_hse06": [{"charge": "+2", "unpaired_electrons": 0, "lowest_of_the_charges_tried_at_fermi_levels": "below 1.73 eV", "formation_energy_in_r2scan_ev": 0.45, "correction_included_in_hse06_ev": 1.0, "bonds_of_the_added_Mo": "O at 1.75, O at 1.76, O at 1.78, O at 1.82, O at 2.16 Å", "unpaired_electrons_tried_in_either_method": [0], "starts": {"HSE06": 1, "r²SCAN": 7}, "largest_force_ev_per_angstrom": 0.022, "relaxed_positions_of_atoms_that_moved_over_0.15_angstrom": {"Hf1": [2.01, 1.22, 8.13], "Hf3": [9.62, 8.14, 4.71], "Hf4": [1.18, 5.22, -0.29], "Hf5": [9.46, 5.97, 9.96], "Hf7": [6.51, 4.5, 2.41], "Hf9": [10.76, 9.76, 1.92], "Hf10": [5.8, 0.85, 1.75], "Hf12": [9.97, 2.14, 3.72], "Hf13": [9.33, 9.12, 8.29], "Hf15": [0.92, 7.72, 10.78], "Hf16": [6.17, 7.33, 0.4], "Hf17": [1.22, -0.12, 5.07], "O19": [9.56, 5.4, 2.07], "O20": [7.01, -0.05, 6.18], "O21": [1.9, 9.6, 5.44], "O22": [1.6, 10.6, 2.44], "O23": [5.43, 6.84, 10.15], "O24": [9.44, 8.08, 2.38], "O25": [11.16, 6.56, -0.25], "O27": [4.75, 8.23, 1.24], "O28": [2.29, 1.86, 1.89], "O30": [5.05, 4.76, 3.55], "O31": [7.83, 3.9, 3.78], "O34": [0.85, 1.04, 6.57], "O35": [7.94, 3.41, -0.01], "O36": [2.59, 5.45, 4.03], "O37": [10.18, -0.34, 8.61], "O39": [8.5, 1.08, 4.35], "O41": [10.03, 3.97, 10.87], "O42": [3.72, 0.78, 9.39], "O43": [7.23, 6.58, 2.12], "O44": [5.31, 9.17, 5.88], "O45": [0.6, 1.88, 9.31], "O47": [9.73, 2.42, 1.69], "O50": [0.67, 6.75, 6.84], "O51": [1.83, 0.63, -0.4], "O53": [5.5, 2.59, 10.39], "O54": [11.08, 0.58, 3.43], "O56": [7.46, 0.33, 0.85], "O57": [3.32, 7.7, 7.09], "O59": [0.36, 6.6, 3.49], "O62": [2.75, 1.06, 4.42], "O63": [4.71, 6.75, 5.09], "O65": [10.34, 7.93, 9.62], "O67": [2.4, 6.13, 10.66], "O68": [2.66, 8.86, 11.28], "O69": [0.81, 8.9, 0.94], "O71": [3.84, 11.12, 1.78], "O72": [0.19, 5.67, 9.3], "O74": [6.11, 0.45, 3.66], "O76": [10.81, 9.53, 3.93], "O77": [1.78, 5.49, 1.51], "O78": [9.66, 1.16, 10.61], "O79": [4.71, 0.8, -0.1], "O80": [2.39, 5.26, 8.03], "O81": [9.43, 6.18, 4.62], "O82": [10.83, 3.91, 3.86], "O83": [3.13, 2.96, -0.4], "O85": [7.84, 8.84, 5.01], "O86": [5.94, 2.75, 1.75], "O87": [-0.87, 8.81, 6.75], "O88": [6.0, 5.15, 0.38], "O89": [2.56, 7.74, 2.77], "O90": [0.65, 3.13, 0.24], "Si92": [1.92, 2.06, 0.32], "Si93": [10.35, 5.39, 3.55], "Si95": [4.74, 7.74, 6.33], "Si101": [6.85, 9.66, 5.98], "Si102": [10.32, 1.18, 9.04], "Si103": [1.85, 6.33, 2.91], "Si104": [4.39, 2.09, -1.03], "Mo108": [9.71, 2.99, 0.04]}}, {"charge": "+1", "unpaired_electrons": 1, "carriers": "on or beside the defect", "lowest_of_the_charges_tried_at_fermi_levels": "above 1.73 eV and below 3.08 eV", "formation_energy_in_r2scan_ev": 1.59, "correction_included_in_hse06_ev": 0.3, "bonds_of_the_added_Mo": "O at 1.76, O at 1.83, O at 1.84, O at 1.98, O at 2.16 Å", "atoms_with_most_spin": [{"atom": "Mo108", "spin": 0.79}, {"atom": "O78", "spin": 0.11, "from_the_added_atom_angstrom": 1.8, "bonds": "Si at 1.64, Mo at 1.84 Å"}], "unpaired_electrons_tried_in_either_method": [1], "starts": {"HSE06": 1, "r²SCAN": 10}, "largest_force_ev_per_angstrom": 0.019, "relaxed_positions_of_atoms_that_moved_over_0.15_angstrom": {"Hf1": [1.96, 1.24, 8.19], "Hf3": [9.63, 8.13, 4.74], "Hf4": [1.13, 5.2, -0.34], "Hf5": [9.46, 5.94, 9.96], "Hf7": [6.6, 4.39, 2.3], "Hf9": [10.75, 9.75, 1.93], "Hf12": [9.95, 2.13, 3.79], "Hf13": [9.36, 9.19, 8.32], "Hf15": [0.91, 7.73, 10.77], "Hf16": [6.15, 7.3, 0.43], "Hf17": [1.21, -0.11, 5.1], "O19": [9.63, 5.39, 2.05], "O20": [6.98, -0.06, 6.23], "O21": [1.91, 9.6, 5.45], "O22": [1.59, 10.59, 2.47], "O23": [5.41, 6.83, 10.17], "O24": [9.47, 8.05, 2.39], "O25": [11.17, 6.59, -0.26], "O27": [4.76, 8.26, 1.27], "O28": [2.27, 1.84, 1.9], "O30": [5.24, 4.77, 3.57], "O31": [7.88, 3.81, 3.75], "O34": [0.84, 1.03, 6.61], "O35": [7.84, 3.66, 0.31], "O36": [2.73, 5.36, 3.9], "O37": [10.22, -0.29, 8.74], "O39": [8.51, 1.0, 4.41], "O41": [10.02, 4.03, 10.83], "O42": [3.72, 0.81, 9.39], "O44": [5.32, 9.14, 5.9], "O47": [9.67, 2.36, 1.8], "O51": [1.84, 0.64, -0.41], "O53": [5.54, 2.55, 10.46], "O54": [11.07, 0.57, 3.48], "O56": [7.43, 0.31, 0.87], "O57": [3.32, 7.69, 7.09], "O58": [9.45, 10.18, 0.53], "O59": [0.44, 6.54, 3.52], "O62": [2.74, 1.07, 4.44], "O63": [4.71, 6.75, 5.08], "O65": [10.35, 7.96, 9.62], "O67": [2.39, 6.12, 10.63], "O68": [2.67, 8.85, 11.28], "O69": [0.8, 8.92, 0.93], "O71": [3.82, 11.1, 1.8], "O72": [0.19, 5.7, 9.28], "O76": [10.81, 9.5, 3.95], "O77": [1.77, 5.49, 1.45], "O78": [9.52, 1.29, 10.65], "O79": [4.7, 0.74, -0.11], "O81": [9.46, 6.17, 4.6], "O82": [10.86, 3.89, 3.89], "O83": [3.15, 2.94, -0.37], "O85": [7.85, 8.84, 5.02], "O86": [5.78, 2.69, 1.81], "O87": [-0.86, 8.85, 6.77], "O88": [5.84, 5.19, 0.36], "O89": [2.57, 7.71, 2.75], "O90": [0.67, 3.14, 0.27], "Si92": [1.91, 2.06, 0.32], "Si93": [10.4, 5.37, 3.55], "Si95": [4.75, 7.72, 6.34], "Si100": [4.15, 5.3, 4.61], "Si101": [6.86, 9.64, 6.0], "Si103": [1.9, 6.28, 2.87], "Si104": [4.41, 2.08, -1.0], "Mo108": [9.73, 3.11, 0.21]}}, {"charge": "0", "unpaired_electrons": 2, "carriers": "on or beside the defect", "lowest_of_the_charges_tried_at_fermi_levels": "above 3.08 eV and below 3.97 eV", "formation_energy_in_r2scan_ev": 4.02, "bonds_of_the_added_Mo": "O at 1.86, O at 1.86, O at 1.92, O at 2.08, O at 2.19 Å", "atoms_with_most_spin": [{"atom": "Mo108", "spin": 1.57}], "unpaired_electrons_tried_in_either_method": [0, 2], "starts": {"HSE06": 1, "r²SCAN": 12}, "largest_force_ev_per_angstrom": 0.039, "relaxed_positions_of_atoms_that_moved_over_0.15_angstrom": {"Hf1": [1.98, 1.25, 8.18], "Hf3": [9.64, 8.14, 4.73], "Hf4": [1.08, 5.2, -0.34], "Hf7": [6.63, 4.37, 2.28], "Hf8": [3.62, 6.88, 9.13], "Hf9": [10.76, 9.79, 1.93], "Hf10": [5.8, 0.8, 1.78], "Hf12": [9.96, 2.12, 3.7], "Hf13": [9.37, 9.2, 8.31], "Hf15": [0.91, 7.74, 10.75], "Hf16": [6.15, 7.31, 0.44], "Hf17": [1.23, -0.11, 5.08], "O19": [9.63, 5.42, 2.07], "O20": [6.96, -0.06, 6.24], "O21": [1.94, 9.62, 5.44], "O22": [1.64, 10.57, 2.49], "O23": [5.4, 6.86, 10.17], "O24": [9.46, 8.08, 2.4], "O25": [11.17, 6.64, -0.24], "O27": [4.79, 8.29, 1.3], "O28": [2.28, 1.82, 1.89], "O30": [5.25, 4.79, 3.55], "O31": [7.86, 3.85, 3.78], "O33": [3.15, 2.79, 7.78], "O34": [0.87, 1.04, 6.6], "O35": [7.77, 3.73, 0.39], "O36": [2.73, 5.38, 3.89], "O37": [10.24, -0.29, 8.69], "O38": [8.04, 9.85, 9.84], "O39": [8.59, 1.0, 4.51], "O41": [10.07, 4.09, 10.79], "O42": [3.74, 0.82, 9.39], "O43": [7.26, 6.53, 2.1], "O44": [5.33, 9.14, 5.89], "O45": [0.59, 1.95, 9.35], "O47": [9.5, 2.34, 1.86], "O51": [1.86, 0.63, -0.42], "O53": [5.55, 2.56, 10.47], "O54": [11.09, 0.52, 3.42], "O56": [7.43, 0.33, 0.83], "O57": [3.33, 7.69, 7.09], "O58": [9.44, 10.19, 0.53], "O59": [0.44, 6.54, 3.55], "O62": [2.75, 1.09, 4.43], "O63": [4.72, 6.76, 5.07], "O64": [3.95, 4.4, 5.9], "O65": [10.35, 8.0, 9.62], "O66": [4.53, 9.07, 9.16], "O67": [2.38, 6.13, 10.63], "O68": [2.72, 8.84, 11.25], "O69": [0.81, 9.0, 0.89], "O71": [3.85, 11.11, 1.81], "O72": [0.2, 5.79, 9.26], "O74": [6.22, 0.4, 3.67], "O76": [10.84, 9.49, 3.95], "O77": [1.72, 5.46, 1.46], "O78": [9.53, 1.25, 10.62], "O79": [4.72, 0.74, -0.12], "O81": [9.47, 6.18, 4.62], "O82": [10.86, 3.89, 3.9], "O83": [3.17, 2.93, -0.37], "O85": [7.86, 8.86, 5.01], "O86": [5.72, 2.69, 1.85], "O87": [-0.84, 8.85, 6.76], "O88": [5.78, 5.23, 0.36], "O89": [2.55, 7.7, 2.68], "O90": [0.69, 3.13, 0.25], "Si92": [1.93, 2.06, 0.31], "Si93": [10.39, 5.37, 3.57], "Si95": [4.76, 7.72, 6.34], "Si99": [6.48, 3.75, 11.07], "Si100": [4.17, 5.32, 4.59], "Si101": [6.86, 9.65, 6.0], "Si102": [10.28, 1.25, 9.18], "Si103": [1.88, 6.27, 2.86], "Si104": [4.43, 2.08, -1.0], "Mo108": [9.73, 3.09, 0.18]}}, {"charge": "−1", "unpaired_electrons": 3, "carriers": "on or beside the defect", "lowest_of_the_charges_tried_at_fermi_levels": "above 3.97 eV", "formation_energy_in_r2scan_ev": 7.16, "correction_included_in_hse06_ev": -0.05, "bonds_of_the_added_Mo": "O at 1.90, O at 2.03, O at 2.07, O at 2.08, O at 2.32 Å", "atoms_with_most_spin": [{"atom": "Mo108", "spin": 2.4}, {"atom": "O47", "spin": 0.12, "from_the_added_atom_angstrom": 2.0, "bonds": "Hf at 2.01, Mo at 2.03, Hf at 2.18 Å"}, {"atom": "O78", "spin": 0.12, "from_the_added_atom_angstrom": 1.9, "bonds": "Si at 1.61, Mo at 1.90 Å"}, {"atom": "O35", "spin": 0.1, "from_the_added_atom_angstrom": 2.1, "bonds": "Si at 1.63, Mo at 2.08, Hf at 2.15 Å"}], "other_minima": [{"uncorrected_energy_over_this_in_hse06_ev": 0.15, "unpaired_electrons": 3}], "unpaired_electrons_tried_in_either_method": [1, 3], "starts": {"HSE06": 2, "r²SCAN": 20}, "largest_force_ev_per_angstrom": 0.025, "relaxed_positions_of_atoms_that_moved_over_0.15_angstrom": {"Hf1": [2.1, 1.23, 8.42], "Hf3": [9.83, 8.33, 4.78], "Hf4": [-0.03, 4.68, 0.94], "Hf5": [9.35, 5.48, 10.13], "Hf12": [9.98, 2.48, 3.71], "Hf13": [9.57, 9.25, 8.37], "Hf15": [0.94, 7.41, 10.68], "Hf17": [1.26, 0.08, 5.07], "O21": [1.73, 9.57, 5.3], "O25": [11.05, 6.25, -0.3], "O27": [4.66, 8.22, 1.12], "O28": [2.5, 1.78, 1.7], "O31": [7.58, 4.1, 3.82], "O32": [6.78, 4.68, 6.42], "O33": [3.25, 2.79, 8.0], "O34": [1.25, 1.07, 6.7], "O35": [7.5, 3.84, 0.72], "O37": [10.39, -0.27, 8.41], "O38": [8.12, 9.81, 9.85], "O40": [7.19, 4.57, 10.03], "O41": [9.58, 3.68, 11.01], "O42": [4.04, 0.64, 9.3], "O44": [5.49, 9.16, 5.84], "O45": [0.55, 2.05, 9.28], "O47": [9.98, 2.98, 1.76], "O51": [2.06, 0.88, -0.79], "O53": [5.85, 2.42, 10.46], "O54": [11.36, 1.22, 3.84], "O55": [2.11, -0.86, 8.48], "O56": [7.71, 0.58, 0.76], "O57": [3.46, 7.75, 6.99], "O61": [8.84, 4.72, 8.15], "O62": [2.9, 0.92, 4.27], "O64": [3.88, 4.37, 6.0], "O65": [10.69, 8.42, 9.71], "O67": [2.7, 6.37, 10.67], "O72": [-0.01, 6.01, 9.17], "O74": [6.28, 0.13, 3.63], "O76": [10.71, 9.83, 3.76], "O77": [1.33, 5.55, 2.1], "O78": [9.57, 0.93, 10.45], "O80": [2.31, 5.26, 8.06], "O82": [10.84, 4.25, 4.12], "O84": [6.97, 9.25, -0.12], "O85": [8.03, 8.96, 5.01], "O87": [-0.73, 8.85, 6.78], "O88": [5.57, 5.25, 0.34], "O89": [2.55, 7.86, 2.93], "O90": [1.1, 3.3, 0.2], "Si92": [2.24, 2.19, 0.15], "Si96": [8.31, -0.86, 0.25], "Si99": [6.4, 3.77, 11.18], "Si102": [10.31, 1.21, 9.05], "Si103": [1.7, 6.56, 3.28], "Mo108": [8.92, 2.45, 0.11]}}]}